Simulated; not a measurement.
{"formula": "NbMnP", "space_group": "P2_1/m", "property": "orbital make-up of the electronic states", "method": {"name": "r²SCAN, with Löwdin's projections of the states", "program": "our DFT code", "known_error": "In our tests on 61 crystals, our DFT code and VASP agreed within 0.05 eV on a centre and 1 point on a share nine times in ten, but another choice of orbitals often changes a share by 10 to 60% of itself, and typically moves a centre by 0.1 eV, or by 0.3 for an early metal's d and 0.7 for a metal's p."}, "notes": ["Our DFT code projects the states on free atoms' orbitals, made orthogonal by Löwdin's method, and our own script averages over energy, so counts and shares are approximate.", "A shell's centre is the mean energy of the middle 80% of its filled states, over all its element's atoms, and its marks are the means around their 10% and 90% points. Its count includes its share of the bonds, so a formally empty shell has one too.", "Energies are from the Fermi level, and states are counted down to −12 eV, or −17 for Nb 4d and P 3p. A shell may have gaps between its marks, so its centre is a mean and needn't be a level. Weight in a distant band can pull a mark far out, and the centre too.", "Densities of states are of both spins, and are converged to about 5%, except beside narrow peaks and in dips. Those at the Fermi level are averaged over about 0.1 eV, so beside a steep edge they take in its tail.", "The rest of the states lies in shells that aren't named, such as most elements' outer s, or in no orbital, as between the atoms. Most metals' empty p shells aren't projected on, so their neighbours' counts and shares take in part of that weight.", "The remaining notes are on the crystal's structure and ground state.", "A non-collinear magnetic order, of which none was calculated, may be lower.", "r²SCAN can give a metal moments that are too large, or that the real one lacks, and can choose the wrong order."], "caution": "The crystal's structure or ground state is in some doubt; see the notes after the results.", "values": {"filled_shells": {"Nb 4d": {"electrons_per_atom": 4.5, "centre_eV": -3.24, "lower_mark_eV": -7.7, "upper_mark_eV": -0.7}, "Mn 3d": {"electrons_per_atom": 5.8, "centre_eV": -2.57, "lower_mark_eV": -5.2, "upper_mark_eV": -0.8}, "P 3p": {"electrons_per_atom": 3.7, "centre_eV": -5.48, "lower_mark_eV": -7.2, "upper_mark_eV": -3.0}}, "states_at_the_fermi_level_per_eV_per_atom": 0.45, "mean_states_per_eV_per_atom_in_ranges_from_the_fermi_level": {"−1.5 to 0 eV": 0.61, "−0.3 to 0 eV": 0.5, "0 to 0.3 eV": 0.54, "0 to 1.5 eV": 0.72}, "shares_at_the_fermi_level_percent": {"Nb 4d": 45, "Mn 3d": 43, "P 3p": 6, "the rest": 6}, "states_at_the_fermi_level_per_eV_per_atom_of_its_element": {"Nb 4d": 0.61, "Mn 3d": 0.59, "P 3p": 0.076}}, "structure": {"cell": {"a": 6.35, "b": 3.486, "c": 10.986, "beta": 90.11}, "sites": [["Nb", "2e", 0.0287, 0.25, 0.2175], ["Nb", "2e", 0.5376, 0.25, 0.1163], ["Nb", "2e", 0.6455, 0.25, 0.4157], ["Mn", "2e", 0.0082, 0.25, 0.5873], ["Mn", "2e", 0.1391, 0.25, 0.9589], ["Mn", "2e", 0.637, 0.25, 0.7052], ["P", "2e", 0.2415, 0.25, 0.4203], ["P", "2e", 0.2655, 0.25, 0.7505], ["P", "2e", 0.7619, 0.25, 0.9134]], "relaxed_in": "r²SCAN", "starting_structure": "a calculated one from the Alexandria database"}, "ground_state": {"method": "r²SCAN", "program": "our DFT code", "energy_above_hull_meV_per_atom": 19, "magnetic_order": "ferrimagnetic", "kind_of_order_is_decided_in_this_method": false}, "notes_on_the_results": {"notes": ["Within 1.5 eV of the Fermi level the density of states, per eV and atom and averaged over about 0.1 eV, is highest (1.02) at +1.25 eV. Within 1.5 eV of the Fermi level it is lowest (0.41) at −0.50 eV.", "The remaining notes are on the crystal's structure and ground state.", "The crystal lies 19 meV per atom above another structure of this formula, one from the Materials Project in space group Pnma.", "The magnetic order is undecided, since the lowest states are too close to rank with confidence."]}, "run_times": {"this_property": ["Our DFT code, r²SCAN single point with density of states (18 atoms, 240 k-points, 1,254-point k-mesh for the density of states, spin-polarised): 2.0 min on 16 vCPUs (AMD EPYC)."]}}